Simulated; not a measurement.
{"what": "Modifying a surface, as before an etch: added O, on bare 4H-SiC(11-20)", "coverage": "24 O atoms in the cell, which is 22.4 per nm², or 12 for each (1×1) cell of the unreconstructed face", "series": "The coverage changes, through 1, 4, 8, 16, 24 and 32 in the cell.", "method": "Plane-wave PAW DFT in our DFT code, with a smooth cutoff centred on 570 eV, a Γ-centred 3×3 mesh, a dipole correction, and Gaussian smearing of 0.02 eV, extrapolated to zero. Slabs and gases were relaxed in r²SCAN+rVV10. RPBE, rev-vdW-DF2 and HSE06 are single points on the r²SCAN+rVV10 structures and lattice, and of those only rev-vdW-DF2 has dispersion. The cell keeps the untreated lattice, so a modified layer can be strained. Energies have no zero-point, thermal or spin–orbit terms, and none is a barrier. Each slab's energy had a search for lower electronic states, spin-polarised ones included (a lighter one in HSE06). Each gas is the lowest of a few shapes, in each functional's own lowest spin, which needn't be the measured ground state.", "starting_surface": "C₅₆Si₅₆, over 107.2 Å². The slab was cut from the bulk crystal, with 7 atomic layers and a bare, relaxed back. The lowest 3 are held. The best arrangements from annealing with the learned potential PET-MAD-S were at most 0.01 eV lower in DFT.", "search": "Basin hopping with short anneals, on the learned potentials PET-MAD-XS and PET-MAD-S (1.6), which have no spin, tried 15,457 structures, with the added atoms on the surface, in its bonds and beneath it. From the lowest, 200 more were tried on another learned potential. The lowest structures at a neighbouring coverage (after a further search) were also tried here, first on a learned potential. The surface's own atoms could move, but none was added or lost. A structure didn't count if a molecule had come off, if two like added atoms had bonded, if one lay among the held atoms, or if it stood over 6 Å above the starting top. DFT calculated 18 of them and relaxed 3, with PET-MAD-S choosing the optimiser's steps. DFT ranked them without spin, apart from the few that had a search for lower states, and then tried 8 of the others again with spin. The lowest in this cell needn't be the real surface's form, nor one that it can reach.", "known_errors": "This kind's check against measurements passed for structures, and missed for energies and levels. In r²SCAN+rVV10, 25 bond lengths of adatoms on metals, Si and Ge were off by a mean 1.3% (0.03 Å), and the commonest site was right in all 30 layers, though for I on Ni(100) the lowest structure was a rebuilt one, and not the measured overlayer. It overbound H, O, Cl and I on metals by a mean 12% of the bond to the free atom (0.41 eV in 14 cases, against a mark of 8%), and by 28% in the four with a halogen. On those 14, rev-vdW-DF2 erred by 12% and RPBE by 5%. They take the lowest calculated coverage, which can be below the measured one. In r²SCAN+rVV10, eight changes of a work function, ionisation energy or electron affinity were off by a mean 38% (0.51 eV, against a mark of 25%), and 11 of 12 measured signs were right. The largest error was 87% (2.6 eV), for O on diamond, where the search found a rebuilt layer that the real surface needn't have. No binding energy was checked on a semiconductor. Against nine measured enthalpies of reactions among main-group gases, the bare electronic energies were off by a mean 2% (0.16 eV) in r²SCAN+rVV10, 8% in RPBE, 5% in rev-vdW-DF2 and 2% in HSE06. Against four of tungsten's fluorides, which also lack spin–orbit coupling, r²SCAN+rVV10 overbound by a mean 7% (0.9 eV). Removal energies haven't been checked against measurements, and aren't etch rates. They can jump by several eV between coverages, with how well the hole heals. Of about 1,600 whose remaining atoms another calculation also reached, a fifth were over 10% lower with the rest in its lowest known form. RPBE's removal energies can be far below the others'. In one test each on Si, TiN and HfO₂, relaxing the slabs in RPBE at its own volume raised them by 1, 5 and 19% (up to 0.65 eV), which closed under a fifth of that difference. A second search, twice as hard and from another seed, ended over 0.05 eV a cell above or below the first in 3 of 78 plain overlayers, and in 33 of 76 rebuilt layers. Those 33 differed by a median 3% of the mean reaction energy (0.04 eV), and four by over 10%. On the same structures and one k-point, VASP differed from our DFT code by a mean 0.7% in both 173 reaction energies (0.01 eV) and 100 removal energies (0.03 eV). Lower structures can still have been missed. A rebuilt layer's shift of levels depends on the structure that its search ended in, which all the methods share. In 76 such layers a second search moved it by a mean 22% (0.24 eV) in r²SCAN+rVV10, and by up to 2 eV, with a change of sign. It moved 78 plain overlayers' shifts by a mean 4%, and seven of those by 0.05 to 0.5 eV.", "lowest_structure_in_r²SCAN+rVV10": "Back bonds broken in the cell: 26. Added atoms that lie beneath a neighbour: 5. Atoms other than H, N, O, S and halogens that lie over 1.2 Å from the starting places that they best match: 6 C (up to 3.3 Å) and 5 Si (up to 5.5 Å; 4 lifted by over 1.5 Å, and at most 2.7). With so many moved, another matching of the atoms could give far fewer broken and new bonds. New bonds among the surface's own atoms: 8 C–C.", "reaction_energies_eV (negative is downhill)": [{"reaction": "1/2 O₂(g) → O(surface)", "mean_from_the_starting_surface": {"r²SCAN+rVV10": -3.64, "RPBE": -3.05, "rev-vdW-DF2": -3.51, "HSE06": -3.47}, "methods_on_its_sign": "they agree", "mean_from_16_to_24_in_the_cell": {"r²SCAN+rVV10": -2.96, "RPBE": -2.39, "rev-vdW-DF2": -2.83, "HSE06": -2.81}}, {"reaction": "O(g) → O(surface)", "mean_from_the_starting_surface": {"r²SCAN+rVV10": -6.47, "RPBE": -5.95, "rev-vdW-DF2": -6.59, "HSE06": -6.18}, "methods_on_its_sign": "they agree"}, {"reaction": "H₂O(g) → O(surface) + H₂(g)", "mean_from_the_starting_surface": {"r²SCAN+rVV10": -1.16, "RPBE": -0.69, "rev-vdW-DF2": -1.08, "HSE06": -0.85}, "methods_on_its_sign": "they agree"}], "taking_off_an_atom": {"about": "The energy to take one atom of the surface into the gas, alone or with ligands from within 5 Å. PET-MAD-S ranked up to 12 unlike atoms that have enough within that reach, mostly with only their own and the nearest others, and DFT relaxed what the easiest of those left behind. That had no further search, so each value is an upper bound on its reaction's energy in this cell. A lone atom was taken from a modified site. Bonds and moves are net changes, since a like atom can drop into the hole. Only these products were tried.", "from_this_surface": [{"leaves_as": "Si(g)", "its_unpaired_electrons_in_r²SCAN+rVV10": 2, "energy_eV": {"r²SCAN+rVV10": 10.7, "RPBE": 9.51, "rev-vdW-DF2": 10.33, "HSE06": 10.54}, "methods_on_the_sign": "they agree", "bonds_cut": {"C–Si": 3, "Si–O": 1}, "net_bonds_gained_by_the_rest": {"C–O": 1}, "atoms_tried": 12, "largest_move_of_the_rest_Å": 1.25}, {"leaves_as": "SiO(g)", "its_unpaired_electrons_in_r²SCAN+rVV10": 0, "energy_eV": {"r²SCAN+rVV10": 7.21, "RPBE": 5.39, "rev-vdW-DF2": 6.55, "HSE06": 6.63}, "methods_on_the_sign": "they agree", "bonds_cut": {"C–Si": 1, "Si–O": 3}, "net_bonds_gained_by_the_rest": {"C–O": 1, "Si–O": 1}, "its_ligands": "It had 1 of its 1 ligand already.", "atoms_tried": 12, "largest_move_of_the_rest_Å": 1.1}, {"leaves_as": "CO₂(g)", "its_unpaired_electrons_in_r²SCAN+rVV10": 0, "energy_eV": {"r²SCAN+rVV10": 1.65, "RPBE": 0.11, "rev-vdW-DF2": 1.41, "HSE06": 1.1}, "methods_on_the_sign": "they agree", "bonds_cut": {"C–C": 1, "Si–O": 1}, "net_bonds_gained_by_the_rest": {"C–Si": 1}, "its_ligands": "It had 2 of its 2 ligands already.", "atoms_tried": 6, "largest_move_of_the_rest_Å": 0.62}], "from_the_starting_surface": [{"leaves_as": "Si(g)", "its_unpaired_electrons_in_r²SCAN+rVV10": 2, "energy_eV": {"r²SCAN+rVV10": 7.31, "RPBE": 6.17, "rev-vdW-DF2": 6.78, "HSE06": 7.17}, "methods_on_the_sign": "they agree", "bonds_cut": {"C–Si": 3}, "net_bonds_gained_by_the_rest": {"C–C": 2, "C–Si": -2}, "atoms_tried": 3, "largest_move_of_the_rest_Å": 2.42, "with_the_rest_in_its_lowest_known_form": {"about": "Another calculation reached a lower structure of the remaining atoms, by taking SiS off the surface with added S (1 in the cell). Getting there from this one may take several hops, which weren't calculated.", "energy_eV": {"r²SCAN+rVV10": 7.08, "RPBE": 5.91, "rev-vdW-DF2": 6.54, "HSE06": 6.98}}}]}, "the_modified_layer": {"about": "All in r²SCAN+rVV10, as means over each group. For the surface's own atoms, two numbers are the values before and after the modification. Bonds are judged by distance. A back bond joins two of the starting surface's atoms, other than H and terminal groups, and counts as broken once it's 25% longer or another atom has gone into it. ICOHP (more negative for a stronger covalent bond, and not a bond energy) and the bond order ICOBI come from our DFT code's own, still provisional projection, and compare only between bonds of the same elements. Bader's charges are left out where their basins are in doubt. Löwdin's depend on the projection, and show only trends.", "added_atoms": [{"atoms": "10 O, bonded to 2 Si", "height_over_those_Å": 0.47, "Bader_charge_e": -1.66, "Löwdin_charge_e": -0.8, "O–Si": {"length_Å": 1.644, "range_Å": [1.61, 1.76], "ICOHP_eV": -8.66, "ICOBI": 0.74}}, {"atoms": "7 O, bonded to 1 C and 1 Si", "height_over_those_Å": 0.49, "Bader_charge_e": -1.38, "Löwdin_charge_e": -0.51, "O–Si": {"length_Å": 1.678, "range_Å": [1.62, 1.77], "ICOHP_eV": -8.13, "ICOBI": 0.68}, "O–C": {"length_Å": 1.361, "range_Å": [1.26, 1.44], "ICOHP_eV": -14.1, "ICOBI": 1.05}}, {"atoms": "3 O, bonded to 2 Si, with at least one of those over 0.6 Å above it", "height_over_those_Å": 0.17, "Bader_charge_e": -1.66, "Löwdin_charge_e": -0.8, "O–Si": {"length_Å": 1.643, "range_Å": [1.6, 1.69], "ICOHP_eV": -8.85, "ICOBI": 0.76}}, {"atoms": "2 O, bonded to 1 C", "height_over_those_Å": 0.82, "Bader_charge_e": -1.2, "Löwdin_charge_e": -0.32, "O–C": {"length_Å": 1.208, "ICOHP_eV": -21.65, "ICOBI": 1.71}}, {"atoms": "2 O, bonded to 1 C and 1 Si, with at least one of those over 0.6 Å above it", "height_over_those_Å": -0.29, "Bader_charge_e": -1.41, "Löwdin_charge_e": -0.51, "O–Si": {"length_Å": 1.701, "range_Å": [1.67, 1.73], "ICOHP_eV": -7.44, "ICOBI": 0.58}, "O–C": {"length_Å": 1.332, "ICOHP_eV": -15.27, "ICOBI": 1.12}}], "lowest_and_highest_added_atom_over_the_starting_top_Å": [-0.61, 3.23], "mean_distance_to_the_nearest_like_added_atom_Å": {"O": 2.35}, "the_surface's_atoms": [{"atoms": "2 C, bonded to 1 O of the added atoms", "rise_Å": -0.23, "Bader_charge_e": [-2.74, 0.65], "change_of_Löwdin_charge_e": 1.36, "back_bonds_an_atom": {"before": 3.0, "kept": 0.0, "broken": 3.0, "new": {"C": 2.0}}}, {"atoms": "3 C, bonded to 2 O of the added atoms", "rise_Å": 0.35, "Bader_charge_e": [-2.77, 1.6], "change_of_Löwdin_charge_e": 1.66, "back_bonds_an_atom": {"before": 3.0, "kept": 0.0, "broken": 3.0, "new": {"C": 1.0}}}, {"atoms": "1 C, bonded to 3 O of the added atoms", "rise_Å": 1.18, "Bader_charge_e": [-2.74, 1.61], "change_of_Löwdin_charge_e": 1.69, "back_bonds_an_atom": {"before": 3.0, "kept": 0.0, "broken": 3.0, "new": {"C": 1.0}}}, {"atoms": "6 Si, bonded to 1 O of the added atoms", "rise_Å": -0.09, "Bader_charge_e": [2.91, 3.02], "change_of_Löwdin_charge_e": 0.21, "back_bonds_an_atom": {"before": 4.0, "kept": 3.0, "broken": 1.0}, "kept_back_bonds": {"to": "C", "length_Å": [1.887, 1.883], "ICOHP_eV": [-7.04, -7.14], "ICOBI": [0.796, 0.793]}}, {"atoms": "4 Si, bonded to 3 O of the added atoms", "rise_Å": 0.4, "Bader_charge_e": [2.74, 3.22], "change_of_Löwdin_charge_e": 0.52, "back_bonds_an_atom": {"before": 3.0, "kept": 1.0, "broken": 2.0}, "kept_back_bonds": {"to": "C", "length_Å": [1.843, 1.913], "ICOHP_eV": [-7.36, -6.88], "ICOBI": [0.864, 0.759]}}, {"atoms": "3 lifted Si, bonded to 4 O of the added atoms", "rise_Å": 2.57, "Bader_charge_e": [2.76, 3.33], "change_of_Löwdin_charge_e": 0.64, "back_bonds_an_atom": {"before": 3.0, "kept": 0.0, "broken": 3.0}}, {"atoms": "1 lifted Si, bonded to 5 O of the added atoms", "rise_Å": 2.66, "Bader_charge_e": [2.76, 3.33], "change_of_Löwdin_charge_e": 0.59, "back_bonds_an_atom": {"before": 3.0, "kept": 0.0, "broken": 3.0}}], "broken_back_bonds_in_the_cell": 26}, "levels_eV": {"about": "The edges are the highest filled and lowest empty levels on the mesh, from the vacuum over the top face. The whole slab's are often states of its untreated back, so the upper half's take only levels with a third or more of their weight above about the starting slab's middle, and can jump by 1 eV or more as a level crosses that share. They are a thin slab's, which may be surface states, and aren't the bulk's ionisation energy or electron affinity.", "edges": {"r²SCAN+rVV10": {"before": {"whole_slab": [-5.64, -4.63], "upper_half": [-5.64, -4.63]}, "after": {"whole_slab": [-7.23, -5.94], "upper_half": [-7.28, -4.45]}}, "HSE06": {"before": {"whole_slab": [-5.95, -4.39], "upper_half": [-5.95, -4.39]}, "after": {"whole_slab": [-7.74, -5.87], "upper_half": [-7.86, -4.36]}}}, "rise_of_the_vacuum_level_over_the_held_atoms'_potential": {"r²SCAN+rVV10": 1.47, "RPBE": 1.38, "rev-vdW-DF2": 1.4, "HSE06": 1.65}}, "other_structures": {"others_that_r²SCAN+rVV10_relaxed_to_within_0.01_to_0.2_eV_a_cell": 1}, "structure": {"about": "Relaxed in r²SCAN+rVV10, in Cartesian Å, and without its 64 deepest atoms.", "cell": [[10.652, 0.0, 0.0], [0.0, 10.068, 0.0], [0.0, 0.0, 29.0]], "added": ["O 9.24 6.69 14.52", "O 6.28 6.19 14.36", "O 3.67 5.64 14.35", "O 0.93 5.72 14.27", "O 10.52 3.72 13.57", "O 5.61 3.81 13.52", "O 8.39 4.89 13.37", "O 2.31 7.14 12.67", "O 7.59 7.57 12.67", "O 9.31 2.22 12.60", "O 2.46 4.23 12.57", "O 4.31 2.29 12.48", "O 6.68 2.24 12.36", "O 1.74 1.69 12.05", "O 4.79 5.72 12.04", "O 10.20 5.78 12.03", "O 1.61 9.55 12.01", "O 5.73 10.01 11.98", "O 8.45 0.59 11.09", "O 0.13 7.96 10.94", "O 7.31 5.77 10.94", "O 5.54 7.80 10.88", "O 3.91 0.40 10.80", "O 1.78 5.95 10.68"], "others": ["Si 7.81 6.37 13.78", "Si 10.03 5.42 13.71", "Si 5.10 5.35 13.65", "Si 2.31 5.67 13.44", "C 10.18 3.17 12.49", "C 5.52 3.05 12.38", "Si 2.93 2.90 11.76", "Si 8.07 2.11 11.50", "C 1.39 0.53 11.41", "Si 1.71 7.56 11.21", "Si 7.09 7.39 11.16", "C 10.54 3.61 11.16", "C 5.37 3.68 11.03", "C 10.27 4.97 11.00", "C 4.92 4.96 10.94", "C 5.28 0.27 10.93", "C 1.06 0.74 9.94", "C 2.61 3.23 9.86", "C 7.91 3.09 9.84", "Si 0.82 2.64 9.80", "C 8.04 8.16 9.76", "Si 9.81 7.49 9.74", "C 2.74 8.19 9.73", "Si 7.86 10.01 9.73", "C 9.79 5.57 9.71", "Si 7.99 4.97 9.71", "C 6.07 0.66 9.70", "Si 4.49 7.48 9.69", "C 4.43 5.60 9.67", "Si 6.09 2.62 9.66", "Si 2.63 5.09 9.63", "Si 2.84 10.03 9.61", "Si 0.01 10.04 8.34", "Si 8.85 2.48 8.27", "C 8.86 0.59 8.26", "Si 3.50 2.54 8.25", "C 0.02 8.16 8.21", "C 10.63 3.12 8.19", "Si 7.13 7.53 8.19", "Si 1.80 7.53 8.18", "C 7.12 5.62 8.17", "C 5.34 8.17 8.15", "Si 0.02 5.00 8.15", "Si 5.33 5.02 8.14", "Si 5.29 10.07 8.13", "C 5.28 3.16 8.11", "C 3.54 0.65 8.10", "C 1.78 5.65 8.09"]}, "run_times": ["r²SCAN+rVV10 relaxation of the starting surface in our DFT code, with other functionals' single points (112 atoms): 855 s on 16 vCPUs (Intel Xeon).", "r²SCAN+rVV10 relaxations of a gas in our DFT code, with other functionals' single points, 7 runs (1 to 3 atoms): 29 to 800 s each on 8 vCPUs (AMD EPYC).", "relaxations with the treatment undone, on the learned potential PET-MAD-S (1.6): 39 s on 16 vCPUs (AMD EPYC 9755).", "r²SCAN+rVV10 relaxations of the surfaces that products leave behind, in our DFT code, with other functionals' single points, 2 runs (111 to 135 atoms): 4,092 to 4,813 s each on 16 vCPUs (AMD EPYC, Intel Xeon).", "HSE06 single points in our DFT code, from r²SCAN+rVV10's states, 2 runs (112 to 136 atoms): 55 to 126 s each on one H100.", "basin hopping on the learned potentials PET-MAD-XS and PET-MAD-S (1.6), 4 runs (136 atoms): 3,948 to 6,094 s each on 16 vCPUs (AMD EPYC, Intel Xeon).", "random changes to structures, with no calculation: 15 s on 4 vCPUs (AMD EPYC).", "relaxations with a learned potential, and not DFT, 2 runs (136 atoms): 3 to 30 s each on one shared H100.", "r²SCAN+rVV10 relaxations of a coverage's candidates in our DFT code, with other functionals' single points, 2 runs (136 atoms): 1,734 to 2,879 s each on 16 vCPUs (AMD EPYC, AMD EPYC 9755)."]}